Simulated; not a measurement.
{"formula": "Zr4NSe5", "space_group": "C2/m", "property": "optical response and colour of a metal", "method": {"name": "r²SCAN", "program": "dft", "known_error": "In our tests on 21 metals, its reflectance near 633 nm missed the measured one by 4 percentage points in the median, but by 19 to 28 in copper, TiN and AuAl₂, and in an earlier test by 38 in VN."}, "notes": ["The spectrum is that of independent particles, without local fields or spin–orbit coupling. The free electrons' damping isn't calculated, but taken as 0.1 eV. The transitions between bands are smeared by 0.1 eV, and their lifetimes, which would smooth peaks and dips, are left out.", "A reflectance is a flat surface's at normal incidence, and the colour is that of its mirror reflection in daylight. They and ε are means over polarisations. The film is free-standing and has that mean ε, and the sunlight is AM1.5G. The sphere is far smaller than the wavelength, and a value for a range is a mean over photon energy.", "The lowest plasmon is taken as the first energy at which ε₁ rises through zero with an ε₂ under 2, or under 5 if that zero is sharp. The strongest peak of energy loss can lie far higher. Over 8 eV ε₁ often grazes zero, so the plasmon can be many eV wide, and another zero could have counted. Its energy hasn't been tested against measurement."], "values": {"unscreened_plasma_energy_of_free_electrons_eV": 2.23, "least_unscreened_plasma_energy_over_polarisations_eV": 0.98, "polarisation_of_plasmon_and_onset": "in the direction in which the crystal conducts best", "lowest_plasmon_eV": 19.39, "interband_onset_eV": null, "reflectance_percent": {"450 nm": 37, "550 nm": 47, "633 nm": 45, "650 nm": 44}, "permittivity_at_633_nm": {"ε1": 11, "ε2": 16}, "interband_ε2": {"0.5 eV": 6.9, "0.75 eV": 3.6, "1 eV": 5.5, "1.25 eV": 7.9, "1.5 eV": 8.9, "2 eV": 16, "3 eV": 7.4, "5 eV": 8.9}, "colour_CIELAB": {"L*": 73, "a*": -4, "b*": 9, "C*": 10}, "sunlight_absorbed_by_an_opaque_piece_percent": 59, "daylight_through_a_10_nm_film_percent": 29, "width_of_hyperbolic_range_eV": 0.44, "absorption_of_a_small_sphere_in_water_um2_per_um3": {"400 to 700 nm": 18, "700 to 1350 nm": 4.9}, "mean_interband_ε2_from_800_to_2500_nm": 6.1}, "structure": {"cell": {"a": 16.234, "b": 3.621, "c": 7.388, "beta": 102.62}, "sites": [["Zr", "4i", 0.1437, 0, 0.0717], ["Zr", "4i", 0.499, 0, 0.2177], ["N", "2a", 0, 0, 0], ["Se", "2c", 0, 0, 0.5], ["Se", "4i", 0.3295, 0, 0.1782], ["Se", "4i", 0.3352, 0, 0.6619]], "relaxed_in": "r²SCAN", "starting_structure": "a calculated one from the Alexandria database"}, "ground_state": {"method": "r²SCAN", "program": "dft", "energy_above_hull_meV_per_atom": 98, "magnetic_order": "none"}, "notes_on_the_results": {"notes": ["The free electrons' plasma energy is 2.23 eV (3.5 along b, 1.4 at 24° from a and 1.0 at 37° from c). The plasmon is given for light polarised in the direction in which the crystal conducts best. That polarisation's ε₁ first rises through zero at 1.01 eV, but with an ε₂ of 8.0 that is too damped to count as a plasmon. The lowest zero that is sharp, or has little loss, is the plasmon at 19.39 eV.", "Up to 8 eV, the mean ε₂ of the transitions between bands has local peaks of 17 at 2.1 eV and 9.4 at 5.2 eV. For light polarised in the direction in which the crystal conducts best, the ε₂ of the transitions between bands is already over 1 at 0.3 eV, the lowest energy that is looked at, so no onset is given. A clear window, in which it stays under 1 just above the plasmon, is looked for only where the plasmon lies under 5 eV.", "At 633 nm, depending on the polarisation, the reflectance runs from 43 to 46%, a contrast of 3 points.", "Between 0.5 and 5 eV, a small sphere of it in water absorbs with its most prominent peak at 3.08 eV, where its cross-section for each volume is 29 μm² per μm³ and ε is 0.79 + 7.2i for the polarisation that absorbs most. The sphere's plasmon needs ε₁ near −3.5 and a small ε₂.", "From 0.43 eV to 0.87 eV the crystal is hyperbolic: ε₁ is negative for one polarisation and positive for another, and in both larger in size than ε₂. The loss matters least at 0.60 eV, where ε is −35 + 11i along b and 12 + 1.8i nearly perpendicular to the ab plane. Its lower end is set by the positive ε₁, and just beyond it ε is 8.7 + 9.3i at 39° from c. Its upper end is set by the negative ε₁, and just beyond it ε is −5.7 + 6.2i along b."]}, "run_times": {"this_property": ["r²SCAN single point with independent-particle optics (10 atoms, 288 k-points, 144-point k-mesh for the optics, 148 bands, k·p interpolation between the k-points): 54 s on 16 vCPUs (AMD EPYC)."]}}